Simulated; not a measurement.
{"formula": "Li2Mg2IrAuIn2", "space_group": "P-4m2", "property": "optical response and colour of a metal", "method": {"name": "r²SCAN", "program": "dft", "known_error": "In our tests on 21 metals, its reflectance near 633 nm missed the measured one by 4 percentage points in the median, but by 19 to 28 in copper, TiN and AuAl₂, and in an earlier test by 38 in VN."}, "notes": ["The spectrum is that of independent particles, without local fields or spin–orbit coupling. The free electrons' damping isn't calculated, but taken as 0.1 eV. The transitions between bands are smeared by 0.1 eV, and their lifetimes, which would smooth peaks and dips, are left out.", "A reflectance is a flat surface's at normal incidence, and the colour is that of its mirror reflection in daylight. They and ε are means over polarisations. The film is free-standing and has that mean ε, and the sunlight is AM1.5G. The sphere is far smaller than the wavelength, and a value for a range is a mean over photon energy. The dip is the lowest clear local minimum from 390 to 750 nm, and its place is only rough.", "The lowest plasmon is taken as the first energy at which ε₁ rises through zero with an ε₂ under 2, or under 5 if that zero is sharp. The strongest peak of energy loss can lie far higher. Over 8 eV ε₁ often grazes zero, so the plasmon can be many eV wide, and another zero could have counted. Its energy hasn't been tested against measurement."], "values": {"unscreened_plasma_energy_of_free_electrons_eV": 6.32, "least_unscreened_plasma_energy_over_polarisations_eV": 5.93, "polarisation_of_plasmon_and_onset": "none, as they are those of the mean ε", "lowest_plasmon_eV": 12.82, "interband_onset_eV": null, "reflectance_percent": {"450 nm": 32, "550 nm": 53, "633 nm": 74, "650 nm": 77}, "permittivity_at_633_nm": {"ε1": -8.9, "ε2": 5.2}, "dip_in_reflectance": {"wavelength_nm": 430, "reflectance_percent": 31}, "interband_ε2": {"0.5 eV": 71, "0.75 eV": 44, "1 eV": 21, "1.25 eV": 14, "1.5 eV": 8.1, "2 eV": 4.5, "3 eV": 7.1, "5 eV": 5.8}, "plasmonic_quality_−ε1/ε2_at_633_nm": 1.7, "colour_CIELAB": {"L*": 79, "a*": 8, "b*": 25, "C*": 26}, "sunlight_absorbed_by_an_opaque_piece_percent": 29, "daylight_through_a_10_nm_film_percent": 56, "width_of_hyperbolic_range_eV": 0.0, "absorption_of_a_small_sphere_in_water_um2_per_um3": {"400 to 700 nm": 32, "700 to 1350 nm": 3.0}, "mean_interband_ε2_from_800_to_2500_nm": 27}, "structure": {"cell": {"a": 4.575, "c": 6.55}, "sites": [["Li", "1a", 0, 0, 0], ["Li", "1c", 0.5, 0.5, 0.5], ["Mg", "2g", 0, 0.5, 0.2388], ["Ir", "1b", 0.5, 0.5, 0], ["Au", "1d", 0, 0, 0.5], ["In", "2g", 0, 0.5, 0.7653]], "relaxed_in": "r²SCAN", "starting_structure": "a calculated one from the Open Quantum Materials Database"}, "ground_state": {"method": "r²SCAN", "program": "dft", "energy_above_hull_meV_per_atom": 0, "magnetic_order": "none"}, "notes_on_the_results": {"notes": ["The free electrons' plasma energy is 6.32 eV (6.5 across c and 5.9 along c). The mean ε₁ first rises through zero at 2.68 eV, but with an ε₂ of 6.1 that is too damped to count as a plasmon. The lowest zero that is sharp, or has little loss, is the plasmon at 12.82 eV.", "Up to 8 eV, the mean ε₂ of the transitions between bands has a local peak of 10 at 3.9 eV. It is already over 1 at 0.3 eV, the lowest energy that is looked at, so no onset is given. A clear window, in which it stays under 1 just above the plasmon, is looked for only where the plasmon lies under 5 eV.", "Between 0.5 and 5 eV, a small sphere of it in water absorbs with its most prominent peak at 2.36 eV, where its cross-section for each volume is 46 μm² per μm³ and ε is −3.4 + 4.6i for the polarisation that absorbs most. By 5 eV that cross-section has risen further, to 89. The sphere's plasmon needs ε₁ near −3.5 and a small ε₂.", "From 3.68 eV to 3.89 eV, ε₁ is negative for one polarisation and positive for another. But to count as hyperbolic it has to be larger in size than ε₂ in both, and no such range is 0.05 eV wide. Within that stretch it comes nearest at 3.72 eV, where ε is 0.28 + 9.7i across c and −0.36 + 12i along c."]}, "run_times": {"this_property": ["r²SCAN single point with independent-particle optics (8 atoms, 490 k-points, 245-point k-mesh for the optics, 92 bands, k·p interpolation between the k-points): 65 s on 4 vCPUs (Intel Xeon)."]}}